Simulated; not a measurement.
{"formula": "BaCa3Rh", "space_group": "P1", "property": "Bader charges", "method": {"name": "r²SCAN, with Bader's analysis of the density", "program": "our DFT code", "known_error": "In our tests on over 100 crystals, our DFT code's and VASP's mean charges of an element differed by 0.01 e in the median, and by about 0.3 e at most, in perchlorates, where our DFT code's match a calculation with all the electrons."}, "notes": ["Sites are numbered by element in the order of the structure's list, and are given only where an element's atoms differ by 0.05 e or more.", "A Bader charge is not an oxidation state: in a salt it's usually smaller, and in an alloy it also counts how the atoms share the space.", "Our own script averages the atoms' charges, and gives any maximum of the density on a bond between two like atoms of a non-metal or metalloid to those atoms.", "Electrons between the atoms, as in an electride, count as an atom's unless the density has a maximum there."], "structure": {"cell": {"a": 6.994, "b": 7.814, "c": 8.025, "alpha": 65.72, "beta": 76.95, "gamma": 72.04}, "sites": [["Ba", "1a", 0, 0, 0], ["Ba", "1a", 0.4333, 0.0626, 0.2416], ["Ca", "1a", 0.4123, 0.5188, 0.3305], ["Ca", "1a", 0.4301, 0.5569, 0.7916], ["Ca", "1a", 0.4997, 0.0874, 0.7024], ["Ca", "1a", 0.8961, 0.4853, 0.0144], ["Ca", "1a", 0.9272, 0.3462, 0.5052], ["Ca", "1a", 0.9572, 0.8067, 0.5407], ["Rh", "1a", 0.1712, 0.407, 0.7061], ["Rh", "1a", 0.7416, 0.1882, 0.329]], "relaxed_in": "r²SCAN", "starting_structure": "a calculated one from the Alexandria database"}, "values": {"mean_charges_e": {"Ba": 0.79, "Ca": 0.82, "Rh": -3.27}, "charges_of_unlike_sites_e": {"Ca1": 0.76, "Ca2": 0.69, "Ca3": 0.65, "Ca4": 0.94, "Ca5": 1.01, "Ca6": 0.89, "Rh1": -3.57, "Rh2": -2.96}, "mean_basin_volumes_Å3": {"Ba": 40.1, "Ca": 28.4, "Rh": 63.5}}, "ground_state": {"method": "r²SCAN", "program": "our DFT code", "energy_above_hull_meV_per_atom": 39, "magnetic_order": "none"}, "run_times": {"this_property": ["Our DFT code, r²SCAN single point with Bader charges (10 atoms, 252 k-points): 49 s on 16 vCPUs (Intel Xeon)."]}}